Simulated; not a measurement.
{"formula": "MgTa4Ru5", "space_group": "P4/mmm", "property": "Mössbauer parameters", "of": {"nucleus": "99Ru"}, "method": {"name": "r²SCAN", "program": "dft", "known_error": "In our tests its isomer shifts missed 11 measured ones by 0.06 mm/s on average, of a range of 1.9."}, "notes": ["The parameters are for atoms at rest. Velocities are for the γ ray of 89.4 keV. The coupling is eQVzz, for the excited level's tabulated quadrupole moment Q of +231 mb (Stone, IAEA, INDC(NDS)-0833, 2021). A site's number counts its element's sites in the structure's order.", "The hyperfine field rests on the calculated magnetic order, leaves out its orbital and dipolar parts, which can be as large, and isn't given as a value. In our tests on two oxides, with parallel spins, it was 0.9 and 2.9 times the measured one.", "The isomer shift is against Ru metal, from the density at the nucleus by a straight line that is fitted to the measured shifts of 11 sites. Four of those are complex ions, which we calculated in salts of our own choice. We haven't compared this nucleus's calculated couplings with measured ones.", "Spin–orbit coupling is left out, which can move the gradients at and beside Ta. In our tests it moved some heavy elements' by next to nothing, and Bi's in Bi₂Se₃ by over half.", "The gradients are those of the magnetic state, whose order, uneven filling of the orbitals or slight distortion can give a site a gradient or an asymmetry that the structure's symmetry forbids.", "The remaining notes are on the crystal's structure and ground state.", "The magnetic orders were compared without spin–orbit coupling, which is strong on Ru, and can change which is lowest."], "caution": "The crystal's structure or ground state is in some doubt; see the notes after the results.", "values": {"sites": {"Ru1": {"isomer_shift_mm_per_s": -0.01, "quadrupole_coupling_mm_per_s": -0.03, "Vzz_1e21_V_per_m2": -0.37, "asymmetry": 0, "Vzz_axis": "along c", "contact_hyperfine_field_T": null}, "Ru2": {"isomer_shift_mm_per_s": -0.17, "quadrupole_coupling_mm_per_s": -0.16, "Vzz_1e21_V_per_m2": -2.13, "asymmetry": 0, "Vzz_axis": "along c", "contact_hyperfine_field_T": null}, "Ru3": {"isomer_shift_mm_per_s": -0.03, "quadrupole_coupling_mm_per_s": -0.22, "Vzz_1e21_V_per_m2": -2.89, "asymmetry": 0, "Vzz_axis": "along c (towards a neighbouring Ru)", "contact_hyperfine_field_T": null}}, "mean_isomer_shift_mm_per_s": -0.08}, "structure": {"cell": {"a": 3.163, "c": 15.653}, "sites": [["Mg", "1a", 0, 0, 0], ["Ta", "2g", 0, 0, 0.1952], ["Ta", "2g", 0, 0, 0.3999], ["Ru", "1d", 0.5, 0.5, 0.5], ["Ru", "2h", 0.5, 0.5, 0.1075], ["Ru", "2h", 0.5, 0.5, 0.3008]], "relaxed_in": "r²SCAN", "starting_structure": "a calculated one from the Open Quantum Materials Database"}, "ground_state": {"method": "r²SCAN", "program": "dft", "energy_above_hull_meV_per_atom": 55, "magnetic_order": "ferromagnetic", "kind_of_order_is_decided_in_this_method": false}, "notes_on_the_results": {"notes": ["At Ru1 the calculation gives a contact hyperfine field of +7.0 T, counted as positive along the crystal's net spin moment.", "At Ru2 the calculation gives a contact hyperfine field of +0.1 T, counted as positive along the crystal's net spin moment.", "At Ru3 the calculation gives a contact hyperfine field of +1.3 T, counted as positive along the crystal's net spin moment.", "By Löwdin's projections, Ru1's d orbitals hold 7.33 electrons, and dxy + dx²−y² − (dxz + dyz)/2 − dz² is +0.02, with z along the axis of Vzz; Ru2's d orbitals hold 7.56 electrons, and dxy + dx²−y² − (dxz + dyz)/2 − dz² is −0.07, with z along the axis of Vzz; Ru3's d orbitals hold 7.34 electrons, and dxy + dx²−y² − (dxz + dyz)/2 − dz² is +0.02, with z along the axis of Vzz. These counts move charge from anions to cations, so they compare only between sites with like neighbours, and to about 0.03 electron. A positive imbalance makes Vzz more positive, but uneven p orbitals, which aren't counted, often outweigh it.", "The remaining notes are on the crystal's structure and ground state.", "The magnetic order is undecided, since the lowest states are too close to rank with confidence. DFT often gives a metal weak moments that the real one lacks, so this one's may not be real."]}, "run_times": {"this_property": ["r²SCAN single point with electric field gradients, 2 runs (10 atoms, spin-polarised): 25 s (1,176 k-points) and 43 s (2,592 k-points) on 16 vCPUs (AMD EPYC).", "r²SCAN single point (10 atoms, 576 k-points, spin-polarised): 54 s on 16 vCPUs (Intel Xeon).", "Together these used 33 vCPU-minutes."]}}